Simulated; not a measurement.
{"formula": "CaYB", "space_group": "Cmcm", "property": "plasma frequency and Fermi velocity", "method": {"name": "r²SCAN", "program": "The DFT code and BoltzTraP2 26.3.1", "known_error": "In our tests on 28 metals, its plasma frequencies missed the measured ones by 13% in the median and were mostly too high, most of all in the magnets Fe and FeSn, at 1.7 and 2.6 times the measured."}, "notes": ["BoltzTraP2 interpolated the bands from 2220 irreducible k-points. The sums over the Fermi surface are at 300 K, without spin–orbit coupling. The plasma frequency is Drude's, unscreened. All electrons are taken to have one mean free path λ, which isn't calculated. Correlations that make electrons heavier are left out.", "These are the figures of the magnetic order that is given, and can change much with that order."], "structure": {"cell": {"a": 3.581, "b": 25.586, "c": 3.286}, "sites": [["Ca", "4c", 0, 0.188, 0.25], ["Y", "4c", 0, 0.4375, 0.25], ["B", "4c", 0, 0.0121, 0.25]], "relaxed_in": "r²SCAN", "starting_structure": "a calculated one from the Alexandria database"}, "values": {"plasma_frequency_eV": 2.3, "rms_fermi_velocity_1e5_m_per_s": 3.1, "resistivity_times_mean_free_path_1e-16_ohm_m2": 35.2, "lowest_plasma_frequency_eV": 0.66, "highest_plasma_frequency_eV": 3.47, "resistivity_times_mean_free_path_along_best_axis_1e-16_ohm_m2": 17.2, "resistivity_times_mean_free_path_along_worst_axis_1e-16_ohm_m2": 216}, "ground_state": {"method": "r²SCAN", "program": "dft", "energy_above_hull_meV_per_atom": 77, "magnetic_order": "antiferromagnetic"}, "notes_on_the_results": {"notes": ["The plasma frequency is 3.47 eV along c, 1.84 along a and 0.66 along b, with a root mean square of 2.30. On their own k-mesh, these sums have 0.53 states per eV and atom at the Fermi level.", "The resistivity times λ is 17.2 × 10⁻¹⁶ Ω m² along c, 44.5 along a and 216 along b, with a harmonic mean of 35.2.", "The remaining notes are on the crystal's structure and ground state.", "Each spin is spread over several atoms or lies between them. The spin density's absolute value adds up to 0.71 μB per formula unit, and the moments within atomic spheres, without their signs, to 0.09. The state that counts as parallel spins has a net moment of 0.12 μB per formula unit, though part of that state's own spin density is opposed, so that its absolute value adds up to 0.23. DFT often gives a metal weak moments that the real one lacks, so this one's may not be real."]}, "run_times": {"this_property": ["r²SCAN single point with band energies, 2 runs (12 atoms, 280 k-points, spin-polarised): 2.8 min (bands at 72 k-points) and 5.4 min (bands at 156 k-points) on 4 vCPUs (Intel Xeon).", "r²SCAN single point with band energies, 10 runs (12 atoms, 280 k-points, spin-polarised): from 38 s (bands at 320 k-points) to 3.7 min (bands at 740 k-points) on 16 vCPUs (Intel Xeon), summing to 19 min.", "BoltzTraP2, band interpolation and Boltzmann transport, 5 runs (12 atoms): from 10 s (20 bands, 72 irreducible k-points) to 40 s (24 bands, 2,220 irreducible k-points) on 4 vCPUs (AMD EPYC), summing to 98 s.", "Together these used 5.7 vCPU-hours."]}}